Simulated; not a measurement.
{"step": "Cu(P(CH3)3)(acac)* → Cu(CH3C(O)CHC(CH2)O)(P(CH3)3)* + H*", "covered_by": "CH3*, 10 in the cell, or 5.5 a nm²", "abbreviations": {"acac": "acetylacetonate, C5H7O2"}, "face": "θ-CuAl₂(001)", "about": "Part of a network of reactions for the thermal atomic layer deposition of CuAl2 on itself. The slab was cut from the crystal at rev-vdW-DF2's lattice (a = 6.044, c = 4.870 Å), and is 7.1 Å thick, with its lowest 55% of atoms held and Al outermost. In rev-vdW-DF2 it had the lowest surface energy of 29 endings of 9 low-index faces that aren't polar, each in its smallest cell, at chemical potentials midway between those of the film's equilibria with its two neighbouring solids. In rev-vdW-DF2's tests of this slab with Cl, CO and an adatom, a finer k-mesh than the energies' moved an energy of adsorption by up to 0.07 eV (5.8%), a wider cell (where the site was the same) by 0.02 eV (1.8%), and more held layers by 0.10 eV (8.0%), where the percentages are of those energies' mean size. The film is taken to be this form of the crystal, though it may grow in another, or be amorphous.", "method": "Plane-wave PAW DFT in our DFT code. rev-vdW-DF2 made the structures and vibrations, from starts that learned potentials proposed, and r²SCAN+rVV10, optB88-vdW and RPBE are single points on those structures. optB88-vdW is close kin to rev-vdW-DF2, so their agreement shows little. RPBE has no dispersion, so it binds large fragments too weakly, to the slab and to each other. A star marks what is adsorbed. Energies are electronic, with no zero-point energy unless they say so. PET-MAD ran with D3 dispersion. The slab is Al80Cu30, with its lowest 60 atoms held, in a cell of 1.83 nm² by 27.5 Å, with a dipole correction. Its k-mesh is 2×2 shifted for structures and 3×3 for energies, which are extrapolated from a Gaussian smearing of 0.2 eV. Each energy had a search for lower electronic states. rev-vdW-DF2's also tested for a magnet, and the other methods have spin only where it found one. In a bond or a structure the slab's atoms are marked (s) and the layer's (l), and z is from the slab's highest atom under the layer alone. Atoms count as bonded within 1.22 times the sum of their covalent radii plus 0.1 Å, and hollows of different stacking aren't told apart. Wavenumbers are with the slab held still, so by the reduced mass the stretch of a bond to one of its atoms is too low, by up to about half where that atom is much the lighter. The layer is held still too, so the stretch of a heavy atom's bond to one of its light atoms can be several times too low. The layer's copies are spectators, and whatever the equation names is added to them. Every structure has that same count, which stay whole on the slab but are arranged anew, and its energy is taken against the layer alone, as its own search arranged it, which needn't be the lowest way. What is added can squeeze the spectators into the rest of a small cell, which can cost more than on a wide face at this coverage. Only a metal atom that is added, bare or in a complex, may bond to spectators, and not if one of its ligands is their like. Any other bond to one counts as another species, and so as another step. Whether such a layer would form, or last at a process's temperature, isn't tested here. Each reactant and product is at its lowest found, in a cell of its own with the whole layer. But Cu(P(CH3)3)(acac)* was sought by landing the free molecule, so a lower form may lie behind a barrier. A path may pass through such a form, and the values still count from the given one.", "the_layer_alone_in_rev-vdW-DF2": {"copies_by_their_bonds": {"C to 1 Al": 10}, "it_rebuilds_the_face": "It moves atoms of the slab by up to about 0.9 Å."}, "search": "The learned potential PET-MAD began 18 scans and 40 guesses with the bonds half made, tried tops in 112 further arrangements of the spectators, and refined the lowest. A further search put DFT's top on the clean face among the spectators. DFT tried only the lowest few paths, and a lower one may exist. Moves between sites, of the spectators too, are taken to be faster than the step.", "known_errors": ["Against 15 barriers of small molecules on Ru, Rh, Ir and NiAl, derived from measurements (three are those of functionals that match molecular beams, one of them RPBE), the mean absolute error was 0.41 eV (46% of the mean size) in rev-vdW-DF2, 0.50 (55%) in r²SCAN+rVV10, 0.35 (39%) in optB88-vdW and 0.16 (18%) in RPBE. On average rev-vdW-DF2 put the 7 from the gas 0.56 eV (77%) too low, the 5 splittings on the surface 0.29 eV (31%) too low and the 3 recombinations 0.28 eV (22%) too high. In rev-vdW-DF2, 29 differences between them of over 0.2 eV (0.87 on average) were 58% off, and 86% had the right sign. So rev-vdW-DF2 missed our pass mark (0.2 eV and 25%, with differences under 50% off and 85% right in sign). RPBE met it. Trends between faces are barely tested. No measured case had a halogen, a precursor or a large ligand, or was on Mo or a silicide.", "In all 26 whole reactions that were checked against tabulated enthalpies (of metal halides, carbonyls and RuO₄), all four methods put the way from the gaseous precursor to the film too far uphill, by a mean 1.6 to 1.9 eV a molecule (47% to 57% of the mean size). Their spread doesn't show this error, and how it's shared among the steps is unknown.", "That check is of clean faces. Among spectators only two values were checked, water's binding among O on Ru and CO's barrier to burning among O on Rh (with 0.44 of a layer, against the measured 0.5), and the mean absolute error was 0.18 eV (20% of the mean size) in rev-vdW-DF2, 0.33 (37%) in r²SCAN+rVV10, 0.18 (21%) in optB88-vdW and 0.27 (30%) in RPBE. These are too few for a pass.", "A lower arrangement may exist. A fragment that is no step's reactant has seldom had such a start.", "Of 161 random states and tops on covered faces, a search twice as long from another seed found one lower by over 0.1 eV for 29 (18%), by 1.12 eV at most, and only a higher one for 25. It found one for 1 of the 2 that had none.", "In 14 random cases with no spin in the narrower cells, VASP's r²SCAN+rVV10 gave the saddles' heights over their two ends within 0.008 eV of this program's on average (1.0% of their mean size), and 0.04 eV at worst."], "outcome": "The top is a saddle that was converged on DFT's forces, with a negative curvature along its mode. DFT relaxations from its two sides gave the structures before and after it. Those could stop at 0.05 eV/Å, so either may be a shelf and no true minimum.", "top_above_the_reactants_eV": {"covered": {"r²SCAN+rVV10": 1.54, "optB88-vdW": 1.58, "RPBE": 1.54}, "clean": {"r²SCAN+rVV10": 1.81, "optB88-vdW": 1.79, "RPBE": 1.77}}, "top_above_the_free_molecule_eV": {"covered": {"rev-vdW-DF2": -1.38, "r²SCAN+rVV10": -1.78, "optB88-vdW": -1.63, "RPBE": 1.93, "range": "3.71 eV, 221% of their mean size (0.40 eV without RPBE)", "signs": "differ, but only by RPBE's"}, "clean": {"r²SCAN+rVV10": -2.16, "optB88-vdW": -2.19, "RPBE": 0.01}}, "rise_of_the_top_from_the_clean_face_eV": {"r²SCAN+rVV10": 0.38, "optB88-vdW": 0.55, "RPBE": 1.92, "signs": "agree"}, "entrance": "PET-MAD pressed the molecule through the layer onto the slab and lifted it off in several ways, and DFT relaxed only the highest point of the lowest one or two, with the height of its centre held and springs that keep its bonds from stretching far, which can raise it. A point whose layer then moved by over 0.8 Å is passed over, so the easiest way in may be lower. It lay 3.9 Å from the slab, and at -0.36 eV against the free molecule in rev-vdW-DF2. So no clear barrier over the gas was seen, but the potential may hide one further in. The layer moved by up to 0.6 Å in that relaxation, so a point further in may lie higher.", "rates": {"about": "By transition-state theory, at kT/h over the highest in free energy of the top and the two sides, with no tunnelling, diffusion or count of equivalent paths. Where two fragments meet, a constant is per site, and is to be multiplied by both coverages. The adsorbate's atoms vibrate harmonically on a rigid slab, with imaginary modes and those under 50 cm⁻¹ raised to that, which understates the entropy of what is loosely bound. They leave out the layer's own vibrations and the entropy of its arrangements. The products apart have no energy here, so no rise to them is counted.", "°C": [200, 300, 400], "forward": {"rev-vdW-DF2_zero_point_change_to_the_top_eV": -0.21, "rev-vdW-DF2_prefactor_over_the_top_at_300_°C_per_s": "8.3e+12", "log10_rate_constant_per_s": {"rev-vdW-DF2": [-1.0, 1.5, 3.3], "r²SCAN+rVV10": [-1.3, 1.2, 3.0], "optB88-vdW": [-1.7, 0.9, 2.7], "RPBE": [-1.4, 1.2, 3.0], "range": [0.7, 0.6, 0.6], "range_without_RPBE": [0.7, 0.6, 0.6]}}, "from_the_gas": {"about": "Of an ideal gas that is trapped at every collision, and then either leaves or takes this step, on 15 sites a nm². It assumes a free way to where the path begins, which may be a ready hole in the layer, so the real chance may be orders of magnitude lower.", "collisions_per_site_and_s_at_10_Pa": [5200.0, 4700.0, 4400.0], "log10_chance_per_collision_if_the_way_in_is_free": {"rev-vdW-DF2": [0.0, 0.0, 0.0], "r²SCAN+rVV10": [0.0, 0.0, 0.0], "optB88-vdW": [0.0, 0.0, 0.0], "RPBE": [-27.6, -24.1, -21.7], "range": [27.6, 24.1, 21.7], "range_without_RPBE": [0.0, 0.0, 0.0]}}}, "in_rev-vdW-DF2": {"apart": {"Cu(P(CH3)3)(acac)*": "Cu to 2 Al; O to 1 Al; C to 1 Al; O to 2 Al"}, "along_the_path": {"before": {"parting_C11–H14_Å": 1.1, "bonded": "Cu to 2 Al; O to 1 Al; C to 1 Al; O to 2 Al"}, "top": {"eV_against_the_top_on_the_structures_mesh": 0.0, "parting_C11–H14_Å": 1.64, "bonded": "Cu to 2 Al; O to 1 Al; C to 2 Al; C to 1 Al; H to 2 Al; O to 2 Al"}, "after": {"eV_against_the_top_on_the_structures_mesh": -1.0, "parting_C11–H14_Å": 2.9, "bonded": "Cu to 2 Al; O to 1 Al; C to 2 Al; C to 1 Al; H to 2 Al; O to 2 Al"}}, "at_the_top": {"bonds_to_the_slab_Å": {"Cu1–Al(s)": [2.44, 2.5], "O7–Al(s)": [1.84], "C10–Al(s)": [2.12, 2.43], "C11–Al(s)": [2.18], "H14–Al(s)": [1.88, 1.92], "O15–Al(s)": [1.83, 1.86]}, "own_bonds_Å": {"C2–C6": 1.49, "Cu1–O7": 2.1, "C6–O7": 1.37, "C6–C8": 1.35, "C8–C10": 1.47, "C10–C11": 1.54, "C10–O15": 1.52, "Cu1–P20": 2.26, "C16–P20": 1.84, "P20–C21": 1.82, "P20–C25": 1.84}, "bader_charge_e": -3.35, "bader_charges_e": {"Cu1": -0.36, "C2": 0.04, "C6": 0.5, "O7": -1.32, "C8": -0.03, "C10": -0.19, "C11": -0.41, "O15": -1.43, "C16": -0.52, "P20": 1.53, "C21": -0.55, "C25": -0.52}, "work_function_eV": {"the_layer_alone": 4.52, "with_it": 3.66}, "wavenumbers_cm-1": "1167i 56 66 72 82 92 109 119 134 144 149 169 181 187 199 202 212 229 243 257 261 267 276 305 331 378 439 464 537 554 587 625 649 693 702 721 733 770 777 825 832 834 881 901 931 936 938 984 995 1026 1088 1111 1175 1206 1270 1271 1292 1293 1355 1375 1392 1398 1406 1407 1412 1415 1423 1433 1626 2921 2938 2942 2948 2950 2979 3028 3029 3030 3033 3044 3050 3051 3052 3076", "to_the_nearest_spectators_Å": ["H17–H(l) 2.09", "H13–H(l) 2.14", "H24–H(l) 2.16"]}}, "notes": ["In RPBE the reactant lies above the free molecule at this structure, so barriers and rates from that state mean little there."], "doubts": ["Some of these results are doubtful; see the notes after them."], "notes_on_the_results": {"doubts": ["Cu(P(CH3)3)(acac)*, with the layer, moves an atom of the slab by about 0.87 Å, so it doesn't simply lie on the face as that was cut.", "On PET-MAD 32 of 112 starts of Cu(P(CH3)3)(acac)* broke up, so it may split where it reaches the slab, as most of those starts put it in a ready hole in the layer. Its state is only the lowest that stayed whole.", "The top, with the layer, moves an atom of the slab by about 0.82 Å, so it doesn't simply lie on the face as that was cut."]}, "run_times": ["a search for a fragment's layers with the learned potential PET-MAD (210 atoms): 7,570 s on 16 vCPUs (AMD EPYC).", "anneals by molecular dynamics, and relaxations with a learned potential, and not DFT (150 atoms): 163 s on one shared H100.", "relaxations with a learned potential, and not DFT (150 atoms): 1 s on one shared H100.", "rev-vdW-DF2 relaxation of a slab in our DFT code, 5 runs (150 atoms): 147 to 709 s each on 16 vCPUs (AMD EPYC, Intel Xeon).", "rev-vdW-DF2 single point on a slab in our DFT code, with a search for lower electronic states, 4 runs (150 to 178 atoms): 48 to 381 s each on 16 vCPUs (AMD EPYC, Intel Xeon).", "a search for a fragment's poses with the learned potential PET-MAD (138 atoms): 2,880 s on 16 vCPUs (AMD EPYC).", "a search for a step's saddles with the learned potential PET-MAD, 3 runs (138 to 178 atoms): 1,350 to 3,548 s each on 16 vCPUs (AMD EPYC, Intel Xeon).", "a search for a fragment's poses among spectators with the learned potential PET-MAD (178 atoms): 5,472 s on 16 vCPUs (Intel Xeon).", "rev-vdW-DF2 search for a saddle and its ends in our DFT code, with the learned potential PET-MAD choosing the steps, 3 runs (178 atoms): 888 to 1,967 s each on 16 vCPUs (AMD EPYC, Intel Xeon).", "r²SCAN+rVV10 single point on a slab in our DFT code, with a search for lower electronic states, 2 runs (150 to 178 atoms): 371 to 453 s each on 16 vCPUs (Intel Xeon).", "optB88-vdW single point on a slab in our DFT code, with a search for lower electronic states, 2 runs (150 to 178 atoms): 81 to 166 s each on 16 vCPUs (AMD EPYC).", "RPBE single point on a slab in our DFT code, with a search for lower electronic states, 2 runs (150 to 178 atoms): 63 to 77 s each on 16 vCPUs (AMD EPYC).", "rev-vdW-DF2 force constants of an adsorbate by finite differences in our DFT code, 5 runs (178 atoms): 1,401 to 4,092 s each on 16 vCPUs (Intel Xeon)."]}